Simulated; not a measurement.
{"formula": "C12H9FN2O", "space_group": "Cc", "property": "electric field gradients and quadrupole couplings", "method": {"name": "r²SCAN+rVV10", "program": "dft", "known_error": "In our tests on 74 crystals, 83 quadrupole couplings of various elements lay typically 10% from the measured ones, and within 25% four times in five, though small ones can be far off."}, "notes": ["The gradients are for atoms at rest. Vzz is the tensor's principal value of largest size. A coupling is the size of eQVzz/h, for the isotope's tabulated quadrupole moment Q (Stone, IAEA, INDC(NDS)-0833, 2021). A site's number counts its element's sites in the structure's order.", "Our tests had no ²H, and no ¹⁴N in a molecule. Where water or a CH₃, NH₃ or NH₄ group turns, a measured coupling is an average, and can be far smaller.", "The remaining notes are on the crystal's structure and ground state.", "In a crystal of molecules, the gap in r²SCAN+rVV10 was typically 35 to 45% narrower than by G₀W₀ in our tests."], "structure": {"cell": {"a": 10.983, "b": 12.816, "c": 7.594, "beta": 114.07}, "sites": [["C", "4a", 0, 0.0035, 0], ["C", "4a", 0.0298, 0.197, 0.3832], ["C", "4a", 0.0408, 0.2387, 0.8289], ["C", "4a", 0.0548, 0.4201, 0.0217], ["C", "4a", 0.127, 0.0338, 0.532], ["C", "4a", 0.1423, 0.338, 0.1004], ["C", "4a", 0.1417, 0.1346, 0.473], ["C", "4a", 0.3568, 0.0039, 0.2551], ["C", "4a", 0.3916, 0.4392, 0.9078], ["C", "4a", 0.4023, 0.3392, 0.8475], ["C", "4a", 0.4485, 0.1837, 0.238], ["C", "4a", 0.4537, 0.0916, 0.3381], ["H", "4a", 0.039, 0.1658, 0.7555], ["H", "4a", 0.0401, 0.2761, 0.3419], ["H", "4a", 0.0644, 0.4921, 0.1006], ["H", "4a", 0.2215, 0.3444, 0.244], ["H", "4a", 0.2134, 0.1124, 0.1023], ["H", "4a", 0.2401, 0.1634, 0.4988], ["H", "4a", 0.3151, 0.2903, 0.7799], ["H", "4a", 0.3763, 0.1948, 0.0915], ["H", "4a", 0.4866, 0.4201, 0.5504], ["O", "4a", 0.387, 0.0862, 0.8093], ["N", "4a", 0.135, 0.2478, 0.0081], ["N", "4a", 0.2353, 0.0338, 0.1213], ["F", "4a", 0.2698, 0.4759, 0.8803]], "relaxed_in": "r²SCAN+rVV10", "starting_structure": "a measured one from the Crystallography Open Database"}, "values": {"sites": {"C1": {"Vzz_1e21_V_per_m2": 1.73, "asymmetry": 0.03}, "C2": {"Vzz_1e21_V_per_m2": 3.29, "asymmetry": 0.13}, "C3": {"Vzz_1e21_V_per_m2": 3.05, "asymmetry": 0.64}, "C4": {"Vzz_1e21_V_per_m2": 3.27, "asymmetry": 0.08}, "C5": {"Vzz_1e21_V_per_m2": -2.82, "asymmetry": 0.23}, "C6": {"Vzz_1e21_V_per_m2": 2.9, "asymmetry": 0.63}, "C7": {"Vzz_1e21_V_per_m2": 2.19, "asymmetry": 0.29}, "C8": {"Vzz_1e21_V_per_m2": 3.2, "asymmetry": 0.54}, "C9": {"Vzz_1e21_V_per_m2": -4.5, "asymmetry": 0.79}, "C10": {"Vzz_1e21_V_per_m2": 2.06, "asymmetry": 0.25}, "C11": {"Vzz_1e21_V_per_m2": 3.3, "asymmetry": 0.14}, "C12": {"Vzz_1e21_V_per_m2": 3.1, "asymmetry": 0.42}, "H1": {"Vzz_1e21_V_per_m2": 2.79, "asymmetry": 0.08, "isotope": "2H", "quadrupole_coupling_size_MHz": 0.193, "highest_NQR_line_MHz": 0.148}, "H2": {"Vzz_1e21_V_per_m2": 2.85, "asymmetry": 0.05, "isotope": "2H", "quadrupole_coupling_size_MHz": 0.197, "highest_NQR_line_MHz": 0.15}, "H3": {"Vzz_1e21_V_per_m2": 2.87, "asymmetry": 0.04, "isotope": "2H", "quadrupole_coupling_size_MHz": 0.199, "highest_NQR_line_MHz": 0.151}, "H4": {"Vzz_1e21_V_per_m2": 2.82, "asymmetry": 0.06, "isotope": "2H", "quadrupole_coupling_size_MHz": 0.195, "highest_NQR_line_MHz": 0.149}, "H5": {"Vzz_1e21_V_per_m2": 2.66, "asymmetry": 0.24, "isotope": "2H", "quadrupole_coupling_size_MHz": 0.184, "highest_NQR_line_MHz": 0.149}, "H6": {"Vzz_1e21_V_per_m2": 2.92, "asymmetry": 0.07, "isotope": "2H", "quadrupole_coupling_size_MHz": 0.202, "highest_NQR_line_MHz": 0.155}, "H7": {"Vzz_1e21_V_per_m2": 2.88, "asymmetry": 0.06, "isotope": "2H", "quadrupole_coupling_size_MHz": 0.199, "highest_NQR_line_MHz": 0.152}, "H8": {"Vzz_1e21_V_per_m2": 2.84, "asymmetry": 0.08, "isotope": "2H", "quadrupole_coupling_size_MHz": 0.196, "highest_NQR_line_MHz": 0.151}, "H9": {"Vzz_1e21_V_per_m2": 2.86, "asymmetry": 0.08, "isotope": "2H", "quadrupole_coupling_size_MHz": 0.198, "highest_NQR_line_MHz": 0.152}, "O": {"Vzz_1e21_V_per_m2": -15.2, "asymmetry": 0.16, "isotope": "17O", "quadrupole_coupling_size_MHz": 9.42, "highest_NQR_line_MHz": 2.81}, "N1": {"Vzz_1e21_V_per_m2": -9.18, "asymmetry": 0.33, "Vzz_axis": "at 59° to its shortest bond (to C)", "isotope": "14N", "quadrupole_coupling_size_MHz": 4.54, "highest_NQR_line_MHz": 3.77}, "N2": {"Vzz_1e21_V_per_m2": -6.78, "asymmetry": 0.47, "Vzz_axis": "at 85° to the line to its nearest atom, an H", "isotope": "14N", "quadrupole_coupling_size_MHz": 3.35, "highest_NQR_line_MHz": 2.91}, "F": {"Vzz_1e21_V_per_m2": 27.3, "asymmetry": 0.16}}}, "ground_state": {"method": "r²SCAN+rVV10", "program": "dft", "energy_above_hull_meV_per_atom": 257, "magnetic_order": "none"}, "notes_on_the_results": {"notes": ["By Löwdin's projections, N1's p orbital along the axis of Vzz holds 1.59 electrons, and the two across it 1.15 each on average; N2's p orbital along the axis of Vzz holds 1.58 electrons, and the two across it 1.24 each on average. These counts move charge from anions to cations, so they compare only between sites with like neighbours, and to about 0.03 electron. In our tests such counts followed large changes of a gradient, but not always those of about 10%.", "The remaining notes are on the crystal's structure and ground state.", "Its volume ends 5% smaller than in the measured structure from which it began. The calculation leaves out thermal and zero-point expansion."]}, "run_times": {"this_property": ["r²SCAN+rVV10 single point with electric field gradients (50 atoms, 80 k-points): 46 s on 16 vCPUs (Intel Xeon).", "r²SCAN+rVV10 single point (50 atoms, 80 k-points): 33 s on 16 vCPUs (Intel Xeon).", "Together these used 21 vCPU-minutes."]}}